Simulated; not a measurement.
{"formula": "GeV2O6", "space_group": "P-1", "property": "refractive index and optical absorption", "method": {"name": "r²SCAN+U by independent particles, moved to HSE06's gap, without excitons, local fields, phonons or spin–orbit coupling", "program": "dft", "known_error": "We have no test on magnets, and in our tests on 54 other crystals with direct gaps over 1.2 eV, it missed the refractive index measured below the gap by 3% on average."}, "notes": ["HSE06 can hold up moments and open a false gap in a compound that is really a metal, as many with one d electron or a mixed valence are.", "The onsets share the error of HSE06's gap. In our tests on seven magnetic oxides of Ti or V, HSE06's gap was 0.9 to 2.2 eV wider than the measured one.", "The remaining notes are on the crystal's structure and ground state.", "r²SCAN+U can choose the wrong magnetic order, or give one to a crystal that really has none.", "A U can give moments to a compound with one d electron that really has none, as it does the metal SrVO₃, and VO₂, whose ions really pair."], "caution": "Some of these results are doubtful; see the notes after them.", "values": {"refractive_index_at_long_wavelengths": 2.28, "electronic_permittivity": 5.21, "refractive_index_at_589_nm": 2.43, "refractive_index_at_589_nm_by_polarisation": {"at 16° from b": 2.14, "at 30° from c": 2.3, "at 27° from a": 2.8}, "birefringence_at_long_wavelengths": 0.5, "birefringence_at_589_nm": 0.655, "abbe_number": null, "onset_of_direct_absorption_at_1_per_μm_eV": 2.57, "onset_above_band_gap_eV": 0.67, "onset_of_direct_absorption_at_10_per_μm_eV": 2.8, "direct_absorption_at_589_nm_per_μm": 0, "efficiency_of_an_ideal_solar_cell_0.5_μm_thick_by_direct_absorption_percent": 8.5}, "structure": {"cell": {"a": 2.872, "b": 4.644, "c": 7.082, "alpha": 87, "beta": 80.5, "gamma": 88.59}, "sites": [["Ge", "1a", 0, 0, 0], ["V", "2i", 0.327, 0.4679, 0.3147], ["O", "2i", 0.0678, 0.3112, 0.8108], ["O", "2i", 0.2268, 0.7052, 0.5499], ["O", "2i", 0.4414, 0.1736, 0.1258]], "relaxed_in": "r²SCAN+U (U = 1 eV on V)", "starting_structure": "a calculated one from the Alexandria database"}, "ground_state": {"method": "r²SCAN+U", "program": "dft", "energy_above_hull_meV_per_atom": 58, "magnetic_order": "ferromagnetic", "kind_of_order_is_decided_in_this_method": false}, "notes_on_the_results": {"notes": ["Every transition is moved up by 1.49 eV, which makes the least direct gap 2.38 eV, as in HSE06. The band gap in HSE06 is 1.91 eV, and without phonons nothing is absorbed between the two.", "The transition across r²SCAN+U's least direct gap, at Γ, is forbidden or nearly so: its Kane energy 2|p|²/m is under 0.01 eV. No transition at that point up to 3.0 eV higher has a mean Kane energy of 1 eV.", "Some polarisation reaches 1 per μm at 2.49 eV, and at 2.68 eV all of them do, a spread of 0.19 eV.", "Up to 9 eV, the mean ε₂, smoothed, has peaks of 2.5 at 3.0 eV, 5.2 at 5.8 eV and 6.8 at 8.3 eV.", "The mean index rises by 0.2373 from 656 to 486 nm, for an Abbe number of 6.0, which doesn't count, since the crystal absorbs at or near those wavelengths.", "Sunlight (AM1.5G) offers 16.8 mA/cm² above the band gap of 1.91 eV, of which a film 500 nm thick on a mirror, with no reflection at its front, absorbs 5.9. With only the radiative loss of a perfect absorber with that gap, a film's efficiency would be 8.5%. That counts only direct absorption. With so indirect a gap a real film also absorbs with a phonon's help, as silicon does, and could be far more efficient. That is as uncertain as the absorption near the edge.", "The shift exceeds the gap that it corrects, so the strength of the absorption near the edge is uncertain. Where that absorption is strong, the index is uncertain too, even at long wavelengths. In a magnet one shift for all transitions is crude, and those within an ion's own shell, which colour many such crystals, are missing.", "The remaining notes are on the crystal's structure and ground state.", "The magnetic order is undecided, since the lowest states are too close to rank with confidence.", "The gap depends on the order: in r²SCAN+U and on the same k-points, another state, with opposed spins and no net moment, has a gap that is 0.18 eV wider."]}, "run_times": {"this_property": ["HSE06 single point with band energies (9 atoms, 84 k-points, bands at 4 k-points, spin-polarised): 1.8 min on 16 vCPUs (AMD EPYC).", "r²SCAN+U single point with independent-particle optics, 2 runs (9 atoms, 416 k-points, spin-polarised): 21 s (1 k-point for the optics, 22 empty bands) and 3.4 min (33 empty bands) on 16 vCPUs (AMD EPYC).", "Together these used 89 vCPU-minutes."]}}